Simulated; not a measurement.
{"step": "Ru(EtCp)(dmpd)* → Ru(cyclo[C(CHCH3)CHCHCHCH])(dmpd)* + H*", "covered_by": "O*, 8 in the cell, or 5.0 a nm²", "abbreviations": {"dmpd": "2,4-dimethylpentadienyl, C7H11", "EtCp": "ethylcyclopentadienyl, C7H9"}, "face": "Ru(0001)", "about": "Part of a network of reactions for the thermal atomic layer deposition of Ru on itself. The slab was cut from the crystal at rev-vdW-DF2's lattice (a = 2.711, c = 4.276 Å), and is 6.4 Å thick, with its lowest 50% of atoms held. In rev-vdW-DF2's tests of this slab with Cl, CO and an adatom, a finer k-mesh than the energies' moved an energy of adsorption by up to 0.01 eV (0.5%), a wider cell (where the site was the same) by 0.01 eV (0.6%), and more held layers by 0.07 eV (3.3%), where the percentages are of those energies' mean size.", "method": "Plane-wave PAW DFT in our DFT code. rev-vdW-DF2 made the structures and vibrations, from starts that learned potentials proposed, and r²SCAN+rVV10, optB88-vdW and RPBE are single points on those structures. optB88-vdW is close kin to rev-vdW-DF2, so their agreement shows little. RPBE has no dispersion, so it binds large fragments too weakly, to the slab and to each other. A star marks what is adsorbed. Energies are electronic, with no zero-point energy unless they say so. PET-MAD ran with D3 dispersion. The slab is Ru100, with its lowest 50 atoms held, in a cell of 1.59 nm² by 27.5 Å, with a dipole correction. Its k-mesh is 2×2 shifted for structures and 3×3 shifted for energies, which are extrapolated from a Gaussian smearing of 0.2 eV. Each energy had a search for lower electronic states. rev-vdW-DF2's also tested for a magnet, and the other methods have spin only where it found one. In a bond or a structure the slab's atoms are marked (s) and the layer's (l), and z is from the slab's highest atom under the layer alone. Atoms count as bonded within 1.22 times the sum of their covalent radii plus 0.1 Å, and hollows of different stacking aren't told apart. Wavenumbers are with the slab held still, so by the reduced mass the stretch of a bond to one of its atoms is too low, by up to about half where that atom is much the lighter. The layer is held still too, so the stretch of a heavy atom's bond to one of its light atoms can be several times too low. The layer's copies are spectators, and whatever the equation names is added to them. Every structure has that same count, which stay whole on the slab but are arranged anew, and its energy is taken against the layer alone, as its own search arranged it, which needn't be the lowest way. What is added can squeeze the spectators into the rest of a small cell, which can cost more than on a wide face at this coverage. Only a metal atom that is added, bare or in a complex, may bond to spectators, and not if one of its ligands is their like. Any other bond to one counts as another species, and so as another step. Whether such a layer would form, or last at a process's temperature, isn't tested here. Each reactant and product is at its lowest found, in a cell of its own with the whole layer. But Ru(EtCp)(dmpd)* was sought by landing the free molecule, so a lower form may lie behind a barrier. A path may pass through such a form, and the values still count from the given one.", "the_layer_alone_in_rev-vdW-DF2": {"copies_by_their_bonds": {"O to 3 Ru": 8}}, "search": "The learned potential PET-MAD began 18 scans and 40 guesses with the bonds half made, tried tops in 64 further arrangements of the spectators, and refined the lowest. DFT tried 3 of its lowest paths, and a lower one may exist. Moves between sites, of the spectators too, are taken to be faster than the step.", "known_errors": ["Against 15 barriers of small molecules on Ru, Rh, Ir and NiAl, derived from measurements (three are those of functionals that match molecular beams, one of them RPBE), the mean absolute error was 0.41 eV (46% of the mean size) in rev-vdW-DF2, 0.50 (55%) in r²SCAN+rVV10, 0.35 (39%) in optB88-vdW and 0.16 (18%) in RPBE. On average rev-vdW-DF2 put the 7 from the gas 0.56 eV (77%) too low, the 5 splittings on the surface 0.29 eV (31%) too low and the 3 recombinations 0.28 eV (22%) too high. In rev-vdW-DF2, 29 differences between them of over 0.2 eV (0.87 on average) were 58% off, and 86% had the right sign. So rev-vdW-DF2 missed our pass mark (0.2 eV and 25%, with differences under 50% off and 85% right in sign). RPBE met it. Trends between faces are barely tested. No measured case had a halogen, a precursor or a large ligand, or was on Mo or a silicide.", "In all 26 whole reactions that were checked against tabulated enthalpies (of metal halides, carbonyls and RuO₄), all four methods put the way from the gaseous precursor to the film too far uphill, by a mean 1.6 to 1.9 eV a molecule (47% to 57% of the mean size). Their spread doesn't show this error, and how it's shared among the steps is unknown.", "That check is of clean faces. Among spectators only two values were checked, water's binding among O on Ru and CO's barrier to burning among O on Rh (with 0.44 of a layer, against the measured 0.5), and the mean absolute error was 0.18 eV (20% of the mean size) in rev-vdW-DF2, 0.33 (37%) in r²SCAN+rVV10, 0.18 (21%) in optB88-vdW and 0.27 (30%) in RPBE. These are too few for a pass.", "A lower arrangement may exist. A fragment that is no step's reactant has seldom had such a start.", "Of 161 random states and tops on covered faces, a search twice as long from another seed found one lower by over 0.1 eV for 29 (18%), by 1.12 eV at most, and only a higher one for 25. It found one for 1 of the 2 that had none.", "In 14 random cases with no spin in the narrower cells, VASP's r²SCAN+rVV10 gave the saddles' heights over their two ends within 0.008 eV of this program's on average (1.0% of their mean size), and 0.04 eV at worst."], "outcome": "The top is a saddle that was converged on DFT's forces, with a negative curvature along its mode. DFT relaxations from its two sides gave the structures before and after it. Those could stop at 0.05 eV/Å, so either may be a shelf and no true minimum.", "top_above_the_reactants_eV": {"covered": {"rev-vdW-DF2": 0.71, "r²SCAN+rVV10": 0.73, "optB88-vdW": 0.98, "RPBE": 1.19, "range": "0.48 eV, 53% of their mean size (0.27 eV without RPBE)"}, "clean": {"rev-vdW-DF2": 0.31, "r²SCAN+rVV10": 0.33, "optB88-vdW": 0.43, "RPBE": 0.55}}, "top_above_the_free_molecule_eV": {"covered": {"rev-vdW-DF2": -0.84, "r²SCAN+rVV10": -1.16, "optB88-vdW": -0.75, "RPBE": 1.58, "range": "2.74 eV, 253% of their mean size (0.41 eV without RPBE)", "signs": "differ, but only by RPBE's"}, "clean": {"rev-vdW-DF2": -1.19, "r²SCAN+rVV10": -1.6, "optB88-vdW": -1.06, "RPBE": 1.18}}, "rise_of_the_top_from_the_clean_face_eV": {"rev-vdW-DF2": 0.35, "r²SCAN+rVV10": 0.44, "optB88-vdW": 0.31, "RPBE": 0.4, "range": "0.13 eV, 35% of their mean size (0.13 eV without RPBE)", "signs": "agree"}, "rates": {"about": "By transition-state theory, at kT/h over the highest in free energy of the top and the two sides, with no tunnelling, diffusion or count of equivalent paths. Where two fragments meet, a constant is per site, and is to be multiplied by both coverages. The adsorbate's atoms vibrate harmonically on a rigid slab, with imaginary modes and those under 50 cm⁻¹ raised to that, which understates the entropy of what is loosely bound. They leave out the layer's own vibrations and the entropy of its arrangements. The products apart have no energy here, so no rise to them is counted.", "°C": [200, 300, 400], "forward": {"rev-vdW-DF2_zero_point_change_to_the_top_eV": -0.17, "rev-vdW-DF2_prefactor_over_the_top_at_300_°C_per_s": "1.2e+12", "log10_rate_constant_per_s": {"rev-vdW-DF2": [6.3, 7.3, 8.1], "r²SCAN+rVV10": [6.1, 7.2, 8.0], "optB88-vdW": [3.4, 5.0, 6.1], "RPBE": [1.2, 3.1, 4.5], "range": [5.1, 4.2, 3.6], "range_without_RPBE": [2.9, 2.3, 2.0]}}, "from_the_gas": {"about": "Of an ideal gas that is trapped at every collision, and then either leaves or takes this step, on 15 sites a nm². It assumes a free way to where the path begins, which may be a ready hole in the layer, so the real chance may be orders of magnitude lower.", "collisions_per_site_and_s_at_10_Pa": [4700.0, 4300.0, 4000.0], "log10_chance_per_collision_if_the_way_in_is_free": {"rev-vdW-DF2": [0.0, 0.0, 0.0], "r²SCAN+rVV10": [0.0, 0.0, 0.0], "optB88-vdW": [0.0, 0.0, 0.0], "RPBE": [-20.9, -18.1, -16.1], "range": [20.9, 18.1, 16.1], "range_without_RPBE": [0.0, 0.0, 0.0]}}}, "in_rev-vdW-DF2": {"apart": {"Ru(EtCp)(dmpd)*": "H to 1 Ru (×2)"}, "along_the_path": {"before": {"eV_against_the_top_on_the_structures_mesh": -0.31, "parting_C24–H26_Å": 1.14, "bonded": "C to 1 Ru (×3)"}, "top": {"eV_against_the_top_on_the_structures_mesh": 0.0, "parting_C24–H26_Å": 1.46, "bonded": "C to 1 Ru (×4); H to 1 Ru"}, "after": {"eV_against_the_top_on_the_structures_mesh": -0.56, "parting_C24–H26_Å": 2.34, "bonded": "C to 1 Ru (×5); H to 3 Ru"}}, "at_the_top": {"bonds_to_the_slab_Å": {"C24–Ru(s)": [2.37], "H26–Ru(s)": [1.69], "C28–Ru(s)": [2.28], "C32–Ru(s)": [2.47], "C34–Ru(s)": [2.31]}, "own_bonds_Å": {"Ru1–C2": 2.13, "Ru1–C5": 2.17, "C2–C5": 1.44, "C5–C6": 1.51, "Ru1–C10": 2.19, "C5–C10": 1.43, "Ru1–C12": 2.15, "C10–C12": 1.44, "Ru1–C13": 2.15, "C12–C13": 1.43, "C12–C16": 1.51, "C20–C24": 1.52, "Ru1–C27": 2.34, "C24–C27": 1.48, "Ru1–C28": 2.34, "C27–C28": 1.47, "Ru1–C30": 2.22, "C28–C30": 1.47, "Ru1–C32": 2.2, "C30–C32": 1.46, "Ru1–C34": 2.24, "C27–C34": 1.47, "C32–C34": 1.48}, "bader_charge_e": 0.08, "bader_charges_e": {"Ru1": 0.69, "C2": -0.11, "C5": -0.06, "C6": 0.03, "C10": -0.1, "C12": -0.07, "C13": -0.1, "C16": 0.03, "C20": 0.03, "C24": -0.07, "C27": -0.1, "C28": -0.2, "C30": -0.17, "C32": -0.2, "C34": -0.23}, "work_function_eV": {"the_layer_alone": 5.69, "with_it": 4.14}, "wavenumbers_cm-1": "860i 27 37 41 68 75 86 95 138 144 157 173 180 204 209 225 229 232 281 297 338 367 374 405 413 424 425 439 447 486 507 532 544 580 598 608 739 749 764 773 777 814 836 847 850 850 914 927 940 945 957 964 972 982 993 1006 1012 1017 1017 1030 1044 1113 1139 1175 1188 1236 1266 1279 1283 1331 1343 1354 1357 1362 1370 1371 1419 1427 1431 1432 1434 1443 1450 1468 1479 1823 2928 2933 2934 2959 2991 2994 2996 3006 3006 3018 3018 3021 3043 3091 3092 3099 3107 3115 3125", "to_the_nearest_spectators_Å": ["H29–O(l) 2.51", "H35–O(l) 2.61", "H31–O(l) 2.96"], "structure_Å": "Ru1 0.00 0.00 4.07; C2 -0.50 -1.61 5.38; H3 0.33 -1.92 6.02; H4 -1.03 -2.45 4.94; C5 -1.32 -0.47 5.72; C6 -2.82 -0.56 5.64; H7 -3.22 -0.93 6.59; H8 -3.13 -1.27 4.86; H9 -3.28 0.42 5.44; C10 -0.72 0.80 5.98; H11 -1.42 1.63 6.12; C12 0.65 1.16 5.76; C13 1.64 0.16 5.46; H14 1.75 -0.74 6.06; H15 2.58 0.54 5.06; C16 1.00 2.63 5.68; H17 1.34 2.98 6.66; H18 0.14 3.24 5.38; H19 1.82 2.80 4.97; C20 -2.45 2.66 3.11; H21 -1.75 3.40 2.69; H22 -3.45 3.12 3.10; H23 -2.16 2.46 4.16; C24 -2.46 1.36 2.32; H25 -3.16 0.63 2.75; H26 -3.50 1.71 1.36; C27 -1.15 0.70 2.15; C28 0.17 1.33 2.16; H29 0.36 2.37 2.43; C30 1.19 0.27 2.22; H31 2.25 0.44 2.40; C32 0.53 -1.02 2.20; H33 0.99 -1.99 2.38; C34 -0.93 -0.76 2.18; H35 -1.70 -1.50 2.41; Ru(s) -2.57 1.52 -0.04; Ru(s) 0.17 1.51 -0.12; Ru(s) 1.48 -0.83 -0.08; Ru(s) -1.17 -0.84 -0.12; O(l) 0.13 4.55 1.19; O(l) -3.85 -2.33 1.18; O(l) 4.15 2.37 1.19"}}, "notes": ["In RPBE the reactant lies above the free molecule at this structure, so barriers and rates from that state mean little there."], "doubts": ["The barrier to getting through the layer from the gas has no estimate here, and may be what limits this step."], "run_times": ["a search for a fragment's layers with the learned potential PET-MAD (137 atoms): 3,325 s on 16 vCPUs (AMD EPYC).", "anneals by molecular dynamics, and relaxations with a learned potential, and not DFT (108 atoms): 91 s on one shared H100.", "relaxations with a learned potential, and not DFT (108 atoms): 1 s on one shared H100.", "rev-vdW-DF2 relaxation of a slab in our DFT code, 4 runs (108 atoms): 76 to 169 s each on 16 vCPUs (AMD EPYC).", "rev-vdW-DF2 single point on a slab in our DFT code, with a search for lower electronic states, 4 runs (108 to 143 atoms): 48 to 1,354 s each on 16 vCPUs (AMD EPYC).", "a search for a fragment's poses with the learned potential PET-MAD (135 atoms): 786 s on 16 vCPUs (AMD EPYC).", "a search for a step's saddles with the learned potential PET-MAD, 2 runs (135 to 143 atoms): 1,228 to 1,796 s each on 16 vCPUs (AMD EPYC).", "a search for a fragment's poses among spectators with the learned potential PET-MAD (143 atoms): 370 s on 16 vCPUs (AMD EPYC).", "rev-vdW-DF2 search for a saddle and its ends in our DFT code, with the learned potential PET-MAD choosing the steps (143 atoms): 2,168 s on 16 vCPUs (AMD EPYC).", "r²SCAN+rVV10 single point on a slab in our DFT code, with a search for lower electronic states, 2 runs (108 to 143 atoms): 284 to 651 s each on 16 vCPUs (AMD EPYC).", "optB88-vdW single point on a slab in our DFT code, with a search for lower electronic states, 2 runs (108 to 143 atoms): 93 to 209 s each on 16 vCPUs (AMD EPYC).", "RPBE single point on a slab in our DFT code, with a search for lower electronic states, 2 runs (108 to 143 atoms): 75 to 108 s each on 16 vCPUs (AMD EPYC).", "rev-vdW-DF2 force constants of an adsorbate by finite differences in our DFT code, 6 runs (143 atoms): 1,648 to 2,257 s each on 16 vCPUs (AMD EPYC)."]}